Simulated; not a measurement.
{"formula": "SrFe2Al3", "space_group": "Cmcm", "property": "relaxed structure and formation energy", "method": {"name": "r²SCAN", "program": "dft", "known_error": "On magnetic metals in our tests, it missed measured formation enthalpies by 0.08 eV per atom and volumes by 2% on average. Its competing phases and elements may have used any of our builds. Put on one zero, their energies agreed within 0.13 meV per atom in nine of ten, but about one magnetic run in fifty ended in another state."}, "notes": ["A learned potential took the relaxation's first steps, and DFT finished it. No distortion of lower symmetry was looked for, except any that an order of spins or orbitals brings, so the crystal may be unstable against one.", "The hull is built from a list of measured and predicted phases of these elements, in the same method. Most of those were relaxed by a learned potential and then loosely by DFT, which in a few left the potential's cell as it was.", "In our tests the cohesive energies of 22 transition metals missed by 0.4 eV per atom on average, and a compound carries its elements' errors in proportion.", "The states at the Fermi level are averaged over about 0.1 eV.", "A label such as Al1 counts that element's sites, in the structure's order.", "Our list of phases has no other structure of this formula, so none was compared.", "r²SCAN puts the magnetic metals Cr, Fe and Co too low in energy beside many of their compounds, so one that has been made can seem unstable, most of all where that element is among its competing phases. In our tests, the formation energies of CoSb, Co₂P, Zr₂Co, HfCo₂, FeGe, FeSi and Cr₃Si lay about 0.1 to 0.2 eV per atom above measured ones, but those of Pt's alloys with Cr or Fe (CrPt₃, FePt, FePt₃ and Fe₃Pt) lay about as far below.", "r²SCAN can give a metal moments that are too large, or that the real one lacks, and can choose the wrong order."], "structure": {"cell": {"a": 10.476, "b": 8.371, "c": 5.1}, "sites": [["Sr", "4c", 0, 0.1613, 0.25], ["Fe", "8e", 0.2946, 0, 0], ["Al", "4c", 0, 0.5556, 0.25], ["Al", "8g", 0.2046, 0.7658, 0.25]], "relaxed_in": "r²SCAN", "before_relaxation": {"source": "a guess, made by putting other elements into a known structure and scaling its cell", "space_group": "Cmcm", "cell": {"a": 10.526, "b": 7.847, "c": 5.198}, "sites": [["Sr", "4c", 0, 0.1525, 0.25], ["Fe", "8e", 0.3043, 0, 0], ["Al", "4c", 0, 0.5657, 0.25], ["Al", "8g", 0.2019, 0.7761, 0.25]]}}, "values": {"formation_energy_eV_per_atom": -0.21, "energy_above_hull_meV_per_atom": 53, "cohesive_energy_eV_per_atom": 3.86, "band_gap_eV": 0.0, "states_at_fermi_level_per_eV_per_atom": 0.59, "unenhanced_sommerfeld_coefficient_mJ_per_K2_per_mol_of_atoms": 1.39, "density_g_per_cm3": 4.16, "volume_Å3_per_atom": 18.64, "magnetic_order": "antiferromagnetic", "kind_of_order_is_decided_in_this_method": true, "net_moment_μB_per_formula_unit": 0.0, "dimensions_of_bonding": 3, "is_polar": false, "nearest_neighbours_Å": {"Fe–Al": 2.52, "Sr–Al": 3.22}, "neighbours": {"Sr": "11 Al (9 at 3.22 to 3.48 and 2 at 3.94 Å), 8 Fe (4 at 3.60 and 4 at 3.78 Å) and 2 Sr at 3.71 Å", "Fe": "6 Al (2 at 2.52, 2 at 2.54 and 2 at 2.56 Å), 2 Fe at 2.55 Å and 2 Sr at 3.60 Å", "Al1": "4 Fe at 2.54 Å, 4 Al (2 at 2.71 and 2 at 2.77 Å) and 3 Sr (1 at 3.30 and 2 at 3.48 Å)", "Al2": "4 Fe (2 at 2.52 and 2 at 2.56 Å), 3 Al (2 at 2.73 and 1 at 2.77 Å) and 4 Sr (1 at 3.22, 2 at 3.39 and 1 at 3.94 Å) [1 more Al at 3.93 Å]"}, "lowest_mixture_of_other_formulas": [{"formula": "Fe2Al", "space_group": "P-3m1", "share_of_atoms": 0.5, "formation_energy_eV_per_atom": -0.227, "structure_is_from": "Alexandria"}, {"formula": "SrAl2", "space_group": "Imma", "share_of_atoms": 0.5, "formation_energy_eV_per_atom": -0.3, "structure_is_from": "the Materials Project"}], "energy_above_that_mixture_meV_per_atom": 53}, "notes_on_the_results": {"notes": ["The formation energy is relative to fcc Sr (ferromagnetic in r²SCAN, unlike the real metal; the moments lower that metal by about 8 meV per Sr atom), ferromagnetic bcc Fe and fcc Al."]}, "run_times": {"relaxation_and_ground_state": ["The learned potential PET-OMat, first guess at the structure, which DFT may not use (12 atoms): 11 s on 4 vCPUs (AMD EPYC).", "r²SCAN single point, 2 runs (12 atoms): 10 s (200 k-points, light settings) and 15 s (48 k-points, spin-polarised) on 4 vCPUs (AMD EPYC).", "r²SCAN single point, 26 runs (spin-polarised): from 7 s (12 atoms, 200 k-points, light settings) to 34 s (12 atoms, 432 k-points) on 16 vCPUs (AMD EPYC), summing to 6.8 min.", "r²SCAN relaxation, 3 runs (12 atoms, 192 k-points, spin-polarised): from 20 s to 33 s (both of those: 7 steps) on 16 vCPUs (AMD EPYC), summing to 79 s.", "r²SCAN single point with band energies (12 atoms, 432 k-points, bands at 180 k-points, spin-polarised): 50 s on 16 vCPUs (AMD EPYC).", "Together these used 2.4 vCPU-hours."]}}